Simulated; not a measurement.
{"formula": "Ni4RhPd4", "space_group": "I4/mmm", "property": "relaxed structure and formation energy", "method": {"name": "r²SCAN", "program": "dft", "known_error": "On magnetic metals in our tests, it missed measured formation enthalpies by 0.08 eV per atom and volumes by 2% on average. Its competing phases and elements may have used any of our builds. Put on one zero, their energies agreed within 0.13 meV per atom in nine of ten, but about one magnetic run in fifty ended in another state."}, "notes": ["A learned potential took the relaxation's first steps, and DFT finished it. No distortion of lower symmetry was looked for, except any that an order of spins or orbitals brings, so the crystal may be unstable against one.", "The hull is built from a list of measured and predicted phases of these elements, in the same method. Most of those were relaxed by a learned potential and then loosely by DFT, which in a few left the potential's cell as it was.", "In our tests the cohesive energies of 22 transition metals missed by 0.4 eV per atom on average, and a compound carries its elements' errors in proportion.", "The states at the Fermi level are averaged over about 0.1 eV.", "The formation energy is relative to ferromagnetic fcc Ni, fcc Rh and fcc Pd (ferromagnetic in r²SCAN, unlike the real metal; the moments lower that metal by about 10 meV per Pd atom).", "Our list of phases has no other structure of this formula, so none was compared.", "The calculation leaves out spin–orbit coupling, which is strong on Rh, and can change or remove the moments, and with them the order and any gap.", "r²SCAN can give a metal moments that are too large, or that the real one lacks, and can choose the wrong order."], "structure": {"cell": {"a": 8.003, "c": 3.675}, "sites": [["Ni", "8h", 0.3373, 0.3373, 0], ["Rh", "2a", 0, 0, 0], ["Pd", "8i", 0.3247, 0, 0]], "relaxed_in": "r²SCAN", "before_relaxation": {"source": "a calculated one from the Alexandria database", "space_group": "I4/mmm", "cell": {"a": 8.09, "c": 3.715}, "sites": [["Ni", "8h", 0.3372, 0.3372, 0], ["Rh", "2a", 0, 0, 0], ["Pd", "8i", 0.325, 0, 0]]}}, "values": {"formation_energy_eV_per_atom": 0.032, "energy_above_hull_meV_per_atom": 46, "cohesive_energy_eV_per_atom": 4.46, "band_gap_eV": 0.0, "states_at_fermi_level_per_eV_per_atom": 0.96, "unenhanced_sommerfeld_coefficient_mJ_per_K2_per_mol_of_atoms": 2.26, "density_g_per_cm3": 10.77, "volume_Å3_per_atom": 13.08, "magnetic_order": "ferromagnetic", "kind_of_order_is_decided_in_this_method": true, "net_moment_μB_per_formula_unit": 5.96, "dimensions_of_bonding": 3, "is_polar": false, "nearest_neighbours_Å": {"Ni–Pd": 2.6, "Rh–Pd": 2.6}, "neighbours": {"Ni": "6 Pd (4 at 2.60 and 2 at 2.70 Å), 2 Rh at 2.60 Å and 4 Ni (2 at 2.60 and 2 at 2.70 Å) [cuboctahedron]", "Rh": "4 Pd at 2.60 Å and 8 Ni at 2.60 Å [cuboctahedron]", "Pd": "6 Ni (4 at 2.60 and 2 at 2.70 Å), 1 Rh at 2.60 Å and 5 Pd (4 at 2.70 and 1 at 2.81 Å) [cuboctahedron]"}, "shortest_distances_of_other_pairs_Å": {"Rh–Rh": 3.68}, "lowest_mixture_of_other_formulas": [{"formula": "NiPd3", "space_group": "P4/mmm", "share_of_atoms": 0.593, "formation_energy_eV_per_atom": -0.023, "structure_is_by_analogy": true}, {"formula": "Ni4Rh", "space_group": "I4/m", "share_of_atoms": 0.37, "formation_energy_eV_per_atom": -0.002, "structure_is_from": "Alexandria"}, {"formula": "Rh", "share_of_atoms": 0.037}], "energy_above_that_mixture_meV_per_atom": 46}, "run_times": {"relaxation_and_ground_state": ["The learned potential PET-OMat, first guess at the structure, which DFT may not use (9 atoms): 9 s on 4 vCPUs (AMD EPYC).", "r²SCAN single point, 11 runs: from 16 s (9 atoms, 81 k-points, spin-polarised) to 46 s (9 atoms, 320 k-points, spin-polarised, light settings) on 4 vCPUs (Intel Xeon), summing to 4.8 min.", "r²SCAN single point, 7 runs (spin-polarised): from 22 s (18 atoms, 160 k-points, light settings) to 1.8 min (18 atoms, 180 k-points, light settings) on 16 vCPUs (Intel Xeon), summing to 6.0 min.", "r²SCAN relaxation, 4 runs (spin-polarised): from 11 s (9 atoms, 320 k-points, 5 steps) to 39 s (18 atoms, 160 k-points, 5 steps) on 16 vCPUs (Intel Xeon), summing to 1.8 min.", "r²SCAN single point with band energies (9 atoms, 1,029 k-points, bands at 229 k-points, spin-polarised): 43 s on 16 vCPUs (Intel Xeon).", "Together these used 2.6 vCPU-hours."]}}